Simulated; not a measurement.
{"formula": "TmNi2B2C", "space_group": "I4/mmm", "property": "relaxed structure and ground state", "method": {"name": "LDA", "program": "our DFT code", "in_general": "The crystal is relaxed with density functional theory in our DFT code, a plane-wave PAW code, using LDA, the local density approximation, with spin. DFT starts from a learned potential's guess (PET-MAD or PET-OMat) where that lies near the starting structure, and from the starting structure too where the guess goes far. A few collinear magnetic orders are tried wherever a moment survives, and the relaxation keeps the starting symmetry unless such an order lowers it. All this is at 0 K, for perfectly ordered crystals, without zero-point energy, spin–orbit coupling, a Hubbard U or long-range dispersion forces.", "caveats": ["Holding 4f in the core can leave false steps in formation energy against La and Lu, which keep it in the valence. We haven't measured them in LDA. A frozen 4f shell overstates the lanthanides' contraction. In our r²SCAN tests against measured cells, insulators' volumes were typically 2% too large with Pr or Nd and 1 to 2% too small with Dy to Tm, against 0.5% too large with Y, La or Lu.", "Its PAW files were made for PBE, and in tests two programs' LDA formation energies typically differed by 0.01 eV per atom, and by 0.02 in oxides.", "Our PAW files hold the 4f electrons of Tm in the core, as those of a trivalent ion, so its 4f moments and levels are left out unless a method treats that shell by name."]}, "notes": ["Tm is calculated as trivalent, with its 4f electrons held in the core, so their moment and levels are left out. Its PAW file is pslibrary's, regenerated by Quantum ESPRESSO 7.5's atomic code with an added f projector that was set by agreement with VASP.", "Holding 4f in the core can leave false steps in formation energy against La and Lu, which keep it in the valence. We haven't measured them in LDA. A frozen 4f shell overstates the lanthanides' contraction. In our r²SCAN tests against measured cells, insulators' volumes were typically 2% too large with Pr or Nd and 1 to 2% too small with Dy to Tm, against 0.5% too large with Y, La or Lu."], "values": {"volume_Å3_per_atom": 10.05, "density_g_per_cm3": 8.81, "formation_energy_eV_per_atom": -0.592, "band_gap_eV": 0.0, "magnetic_order_without_4f_moments": "none"}, "structure": {"cell": {"a": 3.422, "c": 10.298}, "sites": [["Tm", "2a", 0, 0, 0], ["Ni", "4d", 0, 0.5, 0.25], ["B", "4e", 0, 0, 0.3566], ["C", "2b", 0, 0, 0.5]], "relaxed_in": "LDA", "starting_structure": "a calculated one from the Materials Project", "before_relaxation": {"space_group": "I4/mmm", "cell": {"a": 3.493, "c": 10.482}, "sites": [["Tm", "2a", 0, 0, 0], ["Ni", "4d", 0, 0.5, 0.25], ["B", "4e", 0, 0, 0.358], ["C", "2b", 0, 0, 0.5]]}}, "notes_on_the_results": {"notes": ["Relaxed TmNi₂B₂C: space group I4/mmm, 6 atoms in the primitive cell, 10.05 Å³ per atom, 8.81 g/cm³", "Neighbours: Tm has 4 C at 2.42 Å, 8 B at 2.83 Å, 8 Ni at 3.09 Å and 4 Tm at 3.42 Å. Ni has 4 B at 2.03 Å, 4 Ni at 2.42 Å and 4 Tm at 3.09 Å [NiB₄ tetrahedron, angles 107 to 115°]. B has 1 C at 1.48 Å and 4 Ni at 2.03 Å. C has 2 B at 1.48 Å (180° apart) and 4 Tm at 2.42 Å.", "Formation energy: −0.592 eV per atom, from hcp Tm (space group P6_3/mmc), ferromagnetic fcc Ni (space group Fm-3m), α-rhombohedral B (space group R-3m) and graphite (space group P6_3/mmc).", "Magnetism: no moments. No lower state came from starting with parallel spins. Tm's 4f moment is left out, since its 4f electrons are held in the core.", "Band gap (LDA): none, so it is a metal. The density of states at the Fermi level, averaged over about 0.1 eV, is 0.53 per eV per atom."]}, "run_times": {"this_calculation": ["Our DFT code, LDA single point, 5 runs (6 atoms): from 2 s (512 k-points, light settings) to 7 s (512 k-points, spin-polarised, light settings) on 4 vCPUs, summing to 23 s.", "Our DFT code, LDA relaxation (6 atoms, 800 k-points, 7 steps): 33 s on 4 vCPUs (Intel Xeon).", "Our DFT code, LDA single point with band energies (6 atoms, 800 k-points, bands at 348 k-points): 6 s on 4 vCPUs (AMD EPYC).", "Together these used 4.1 vCPU-minutes."]}}